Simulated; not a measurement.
{"guest": "Pt", "face": "C49-TiSi₂(021)", "about": "Pt in place of Ti, from the face inwards. That bears on whether it gathers at the face of a growing film of TiSi2, or is buried in it. The face was cut from the crystal with a = 3.54, b = 13.59, c = 3.57 Å, with Si outermost. By rev-vdW-DF2's static energies this ending would take up more Si even at the film's Si-poor limit, so the real face would probably be partly covered.", "method": "Plane-wave PAW DFT in VASP 6.6.1, with its usual datasets at 450 eV. rev-vdW-DF2 made the structures, from the proposals of the learned potential PET-MAD. RPBE, BEEF-vdW and r²SCAN+rVV10 are single points on those, with all lengths scaled to each one's own lattice. The face is an ideal one, in a small cell with no other defect, and energies are electronic unless they say otherwise. The slab is Ti24Si48, 11.8 Å thick with its lowest 24 atoms held, in a cell of 0.81 nm² by 25.3 Å. Its k-mesh is 2×2 shifted for structures and 4×4 shifted for energies, which are extrapolated from a Gaussian smearing of 0.2 eV, and have a dipole correction. The slab's runs have no spin, and each state was tested for a magnet from one start in rev-vdW-DF2. Against rev-vdW-DF2's, lengths are +0.8% in RPBE, -0.1% in BEEF-vdW, -0.4% in r²SCAN+rVV10. The guest is counted from solid Pt, and the atom that it replaces from solid Ti, which needn't be in equilibrium with this compound.", "search": "One Ti atom was replaced in each of 4 of its planes. At each site, PET-MAD relaxed 32 starts up to 1.5 Å off the site, and DFT the lowest one or two that stayed within 2.4 Å of it and left the other atoms on theirs. Any structure in which whole planes of the film had slid was set aside, even if lower, since these values are for the unfaulted film. The guest may be lower between the atoms, on top of the face, or where a neighbour has filled the site, none of which is sought here, and nor is any barrier.", "known_errors": ["Our check against measurements, mostly quoted ones, had only lone atoms in pure metals, with no halogen and only two on a lattice site. It added the interstitials' zero-point energies. For the deepest H's energy against the enthalpy of solution in the bulk, in 14 cases (H), rev-vdW-DF2 was off by a mean 0.11 eV (24% of their mean size), and by 21% in the changes between them, which met our mark. The first figure is 42% in RPBE, 52% in BEEF-vdW and 23% in r²SCAN+rVV10. For the face's state against the deepest, beside the enthalpy of segregation, in 15 cases (C, S, Si and H), rev-vdW-DF2 was off by a mean 0.29 eV (23% of their mean size), and by 56% in the changes between them, which missed our mark. The first figure is 25% in RPBE, 25% in BEEF-vdW and 30% in r²SCAN+rVV10. Those on a lattice site were off by 0.70 eV (50%) and 0.75 eV (79%), against measurements that we had marked beforehand as weak.", "In random samples, the differences between a case's states and tops moved by a mean 0.01 eV (1% of their mean size) and at most 0.10 eV, in 174 cases, with two more k-points each way in rev-vdW-DF2. Lone atoms' formation energies then moved by a mean 0.01 eV (1% of their mean size) and at most 0.14 eV, in 171 cases. The Bader charges' grid wasn't tested.", "Our DFT code, a second code with its own datasets, differed on the energies between states and tops by a mean 0.02 eV (1% of their mean size) and at most 0.14 eV, in 122 cases, and in r²SCAN+rVV10 by a mean 0.02 eV (1% of their mean size) and at most 0.15 eV, in 122 cases. It didn't repeat the formation energies.", "On lattice sites, a larger slab moved those differences in rev-vdW-DF2 by a mean 0.11 eV (13% of their mean size) and at most 0.53 eV, in 18 cases, and the formation energies by a mean 0.09 eV (5% of their mean size) and at most 0.59 eV, in 20 cases.", "Between the atoms, a larger slab moved those differences in rev-vdW-DF2 by a mean 0.08 eV (4% of their mean size) and at most 0.37 eV, in 9 cases, and the formation energies by a mean 0.05 eV (4% of their mean size) and at most 0.20 eV, in 9 cases.", "With three times the starts, on the same potential, 1 of 119 states and 1 of 15 tops were new or over 0.05 eV lower."], "sites": [{"site_under_the_outermost_atoms_Å": 1.0, "the_guest_lies": "in the site", "formation_energy_eV": {"rev-vdW-DF2": 0.81, "RPBE": 0.65, "BEEF-vdW": 0.8, "r²SCAN+rVV10": 0.85, "range": "0.20 eV, 26% of their mean size", "signs": "agree"}, "energy_over_that_at_4.5_Å_eV": {"rev-vdW-DF2": -1.6, "RPBE": -1.59, "BEEF-vdW": -1.71, "r²SCAN+rVV10": -1.74, "range": "0.15 eV, 9% of their mean size", "signs": "agree"}, "in_rev-vdW-DF2": {"move_off_the_site_Å": 0.47, "height_over_the_clean_face's_outermost_atoms_Å": -1.35, "nearest_neighbours_Å": {"Si": [2.41, 2.47, 2.47, 2.61, 2.63, 2.63, 2.69, 2.69]}, "bader_charge_e": -1.35, "largest_move_of_a_film_atom_Å": 0.47, "it_and_its_neighbours_Å": "Pt 0.00 0.00 -1.35; Si -0.53 0.37 -3.67; Si -0.25 2.40 -1.89; Si -2.33 -0.62 -1.89; Si -1.97 1.36 -0.29; Si 2.44 0.38 -2.25; Si 0.51 -2.42 -2.25; Si 2.27 0.09 0.10; Si 0.72 -2.15 0.10"}}, {"site_under_the_outermost_atoms_Å": 1.3, "the_guest_lies": "beside or over the vacancy, rather than in it", "formation_energy_eV": {"rev-vdW-DF2": 1.19, "RPBE": 0.92, "BEEF-vdW": 1.14, "r²SCAN+rVV10": 1.26, "range": "0.34 eV, 30% of their mean size", "signs": "agree"}, "energy_over_that_at_4.5_Å_eV": {"rev-vdW-DF2": -1.21, "RPBE": -1.31, "BEEF-vdW": -1.37, "r²SCAN+rVV10": -1.32, "range": "0.16 eV, 12% of their mean size", "signs": "agree"}, "in_rev-vdW-DF2": {"move_off_the_site_Å": 1.29, "height_over_the_clean_face's_outermost_atoms_Å": -0.22, "nearest_neighbours_Å": {"Si": [2.37, 2.42, 2.48, 2.57, 2.78]}, "bader_charge_e": -1.19, "largest_move_of_a_film_atom_Å": 0.93, "it_and_its_neighbours_Å": "Pt 0.00 0.00 -0.22; Si -2.29 -0.35 0.26; Si 1.11 -2.15 -0.18; Si 2.23 1.00 -0.61; Si 0.30 2.54 0.00; Si -1.96 0.02 -2.18"}}, {"site_under_the_outermost_atoms_Å": 4.2, "the_guest_lies": "in the site", "formation_energy_eV": {"rev-vdW-DF2": 2.55, "RPBE": 2.39, "BEEF-vdW": 2.6, "r²SCAN+rVV10": 2.77, "range": "0.38 eV, 15% of their mean size", "signs": "agree"}, "energy_over_that_at_4.5_Å_eV": {"rev-vdW-DF2": 0.14, "RPBE": 0.15, "BEEF-vdW": 0.09, "r²SCAN+rVV10": 0.19, "range": "0.10 eV, 70% of their mean size", "signs": "agree"}, "in_rev-vdW-DF2": {"move_off_the_site_Å": 0.58, "height_over_the_clean_face's_outermost_atoms_Å": -3.99, "nearest_neighbours_Å": {"Si": [2.42, 2.42, 2.46, 2.55, 2.63, 2.71, 2.73]}, "bader_charge_e": -1.32, "largest_move_of_a_film_atom_Å": 0.27, "it_and_its_neighbours_Å": "Pt 0.00 0.00 -3.99; Si -1.82 1.49 -3.41; Si -0.68 -1.53 -2.24; Si -2.11 -0.57 -5.12; Si 1.33 1.45 -2.37; Si 0.06 2.39 -5.08; Si -0.21 0.40 -6.66; Si 0.68 -2.26 -5.37"}}, {"site_under_the_outermost_atoms_Å": 4.5, "the_guest_lies": "beside or over the vacancy, rather than in it", "formation_energy_eV": {"rev-vdW-DF2": 2.41, "RPBE": 2.23, "BEEF-vdW": 2.51, "r²SCAN+rVV10": 2.58, "range": "0.35 eV, 14% of their mean size", "signs": "agree"}, "in_rev-vdW-DF2": {"move_off_the_site_Å": 0.9, "height_over_the_clean_face's_outermost_atoms_Å": -3.59, "nearest_neighbours_Å": {"Si": [2.42, 2.43, 2.43, 2.46, 2.46, 2.71]}, "bader_charge_e": -1.38, "largest_move_of_a_film_atom_Å": 0.56, "it_and_its_neighbours_Å": "Pt 0.00 0.00 -3.59; Si 0.56 -0.39 -1.27; Si -0.24 2.37 -3.11; Si -2.30 -0.61 -3.11; Si 2.38 0.60 -3.40; Si 0.28 -2.44 -3.40; Si 1.86 -1.29 -5.08"}}], "run_times": ["rev-vdW-DF2 single points on a crystal at several volumes in VASP, 3 runs (1 to 6 atoms): 353 to 1,139 s each on 16 vCPUs (AMD EPYC, Intel Xeon).", "RPBE single points on a crystal at several volumes in VASP, 3 runs (1 to 6 atoms): 21 to 303 s each on 16 vCPUs (AMD EPYC, Intel Xeon).", "BEEF-vdW single points on a crystal at several volumes in VASP, 3 runs (1 to 6 atoms): 467 to 1,017 s each on 16 vCPUs (AMD EPYC).", "r²SCAN+rVV10 single points on a crystal at several volumes in VASP, 3 runs (1 to 6 atoms): 132 to 1,072 s each on 16 vCPUs (AMD EPYC).", "a search with the learned potential PET-MAD, 5 runs (72 atoms): 45 to 110 s each on 16 vCPUs (AMD EPYC).", "rev-vdW-DF2 relaxation of a slab in VASP, with the learned potential PET-MAD choosing the steps, 7 runs (72 atoms): 403 to 951 s each on 16 vCPUs (AMD EPYC, Intel Xeon).", "rev-vdW-DF2 single point on a slab in VASP, with Bader's charges by critic2, 5 runs (72 atoms): 647 to 1,723 s each on 16 vCPUs (AMD EPYC, Intel Xeon).", "RPBE, BEEF-vdW and r²SCAN+rVV10 single points on a slab in VASP, 5 runs (72 atoms): 3,002 to 5,461 s each on 16 vCPUs (AMD EPYC, Intel Xeon).", "rev-vdW-DF2 test for spin in VASP, 5 runs (72 atoms): 897 to 1,088 s each on 16 vCPUs (AMD EPYC, Intel Xeon)."]}